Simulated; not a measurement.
{"formula": "AlTi3N2", "space_group": "P6_3/mmc", "property": "electric field gradients and quadrupole couplings", "method": {"name": "r²SCAN", "program": "dft", "known_error": "In our tests on 74 crystals, 83 quadrupole couplings of various elements lay typically 10% from the measured ones, and within 25% four times in five, though small ones can be far off."}, "notes": ["The gradients are for atoms at rest. Vzz is the tensor's principal value of largest size. A coupling is the size of eQVzz/h, for the isotope's tabulated quadrupole moment Q (Stone, IAEA, INDC(NDS)-0833, 2021). A site's number counts its element's sites in the structure's order."], "caution": "Some of these results are doubtful; see the notes after them.", "values": {"sites": {"Al": {"Vzz_1e21_V_per_m2": -4.0, "asymmetry": 0.0, "Vzz_axis": "along c", "isotope": "27Al", "quadrupole_coupling_size_MHz": 14.2, "highest_NQR_line_MHz": 4.25}, "Ti1": {"Vzz_1e21_V_per_m2": -0.69, "asymmetry": 0.0, "isotope": "49Ti", "quadrupole_coupling_size_MHz": 4.13, "highest_NQR_line_MHz": 0.885}, "Ti2": {"Vzz_1e21_V_per_m2": 1.46, "asymmetry": 0.0, "isotope": "49Ti", "quadrupole_coupling_size_MHz": 8.69, "highest_NQR_line_MHz": 1.86}, "N": {"Vzz_1e21_V_per_m2": 0.18, "asymmetry": 0.0, "isotope": "14N", "quadrupole_coupling_size_MHz": 0.087, "highest_NQR_line_MHz": 0.065}}}, "structure": {"cell": {"a": 2.981, "c": 18.476}, "sites": [["Al", "2b", 0, 0, 0.25], ["Ti", "2a", 0, 0, 0], ["Ti", "4f", "1/3", "2/3", 0.1294], ["N", "4f", "1/3", "2/3", 0.5673]], "relaxed_in": "r²SCAN", "starting_structure": "a calculated one, made by putting other elements into a structure from the Materials Project or the Crystallography Open Database and relaxing it with the learned potential PET-OMat"}, "ground_state": {"method": "r²SCAN", "program": "dft", "energy_above_hull_meV_per_atom": 15, "magnetic_order": "none"}, "notes_on_the_results": {"notes": ["By Löwdin's projections, Al's p orbital along the axis of Vzz holds 1.05 electrons, and the two across it 0.70 each on average. These counts move charge from anions to cations, so they compare only between sites with like neighbours, and to about 0.03 electron. In our tests such counts followed large changes of a gradient, but not always those of about 10%.", "At Ti1, Ti2 and N, a coarser mesh of k-points may change the gradient by up to a quarter, or by 0.04 × 10²¹ V/m² where it is small."]}, "run_times": {"this_property": ["r²SCAN single point with electric field gradients (12 atoms, 1,764 k-points): 7 s on 16 vCPUs (AMD EPYC).", "r²SCAN single point with electric field gradients (12 atoms, 867 k-points): 12 s on 4 vCPUs (AMD EPYC).", "r²SCAN single point (12 atoms, 867 k-points): 15 s on 4 vCPUs (AMD EPYC).", "Together these used 3.7 vCPU-minutes."]}}